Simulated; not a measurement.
{"formula": "TlAgTeO3", "space_group": "Iba2", "property": "second-order optical susceptibility", "method": {"name": "r²SCAN perturbation theory to third order, for the electrons at low frequency with the ions held, on the structure from r²SCAN+rVV10", "program": "The DFT code, with our own scripts for the figures over directions", "known_error": "In our tests on 17 crystals with gaps over 1.5 eV in r²SCAN, a main entry was typically 15% from the one measured with infrared light and at worst 3 times it, in NaNO₂, and small entries were far rougher."}, "notes": ["The response has local fields but no excitons, and keeps r²SCAN's own gap, which is about 2.8 eV on its k-mesh, though a mesh can miss the band edges.", "d is half of χ⁽²⁾, in Voigt's notation with x, y and z along a, b and c. Symmetry, and Kleinman's at low frequency, gives the entries that aren't listed, and all change sign in the inverted crystal.", "A powder's d is Kurtz and Perry's root mean square over orientations, which ignores phase matching. The largest d is a size, without its sign.", "The tests that give the known error had no compound of Tl.", "The values leave out spin–orbit coupling.", "The remaining notes are on the crystal's structure and ground state.", "r²SCAN+rVV10 puts Cu's and Ag's filled d levels too high, so such a compound's gap is typically 0.8 to 1.5 eV too narrow, and can close.", "With spin–orbit coupling a gap in r²SCAN+rVV10 is usually too narrow, so it needn't be nearer the real one than the gap without."], "caution": "The crystal's structure or ground state is in some doubt; see the notes after the results.", "structure": {"cell": {"a": 11.119, "b": 14.885, "c": 5.036}, "sites": [["Tl", "8c", 0.1172, 0.0915, 0], ["Ag", "8c", 0.1138, 0.2385, 0.4719], ["Te", "8c", 0.133, 0.3961, 0.9539], ["O", "8c", 0.1082, 0.2721, -0.0046], ["O", "8c", 0.1532, 0.3941, 0.5825], ["O", "8c", 0.2019, 0.0995, 0.536]], "relaxed_in": "r²SCAN+rVV10", "starting_structure": "a calculated one from the Materials Project"}, "values": {"powder_d_pm_per_V": 5.32, "largest_d_with_pump_and_harmonic_polarised_alike_pm_per_V": 8.46, "light_polarised_for_that_d": "at θ = 58° from z and φ = 0° from x", "d_pm_per_V": {"d31": 7.97, "d33": -4.39, "d32": 2.0}, "refractive_indices_for_light_polarised": {"along a": 2.305, "along b": 2.322, "along c": 2.352}, "miller_ratio_pm_per_V": 0.062}, "ground_state": {"method": "r²SCAN+rVV10", "program": "dft", "energy_above_hull_meV_per_atom": 50, "magnetic_order": "none"}, "notes_on_the_results": {"notes": ["Miller's ratio is the powder's d over the cube of the mean linear susceptibility. The run bounds its own numerical error at 0.01 pm/V in an entry of d.", "The remaining notes are on the crystal's structure and ground state.", "The ground state's band edges weren't searched for again with spin–orbit coupling, so its gap with that may be too wide."]}, "run_times": {"this_property": ["r²SCAN DFPT Raman tensors and χ⁽²⁾ with their ground state (24 atoms, 24 k-points, 81-point k-mesh for the density and further k-points of its own for the field's response): 5.2 min on 16 vCPUs (Intel Xeon)."]}}